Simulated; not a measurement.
{"formula": "Ge(TeO3)2", "space_group": "P2_1/c", "property": "spin–orbit splittings at the band edges", "method": {"name": "r²SCAN with spin–orbit coupling", "program": "dft", "known_error": "In our tests on 11 semiconductors with no atom heavier than tellurium, r²SCAN's split-off energies were typically 5% under the measured ones (in Carrier and Wei, arXiv:cond-mat/0403409), while its gaps are usually too narrow, and its spin splittings have had only one test against measurement (Sakano et al., arXiv:1205.3005)."}, "notes": ["The bands, and so the gap, were made self-consistent with spin–orbit coupling, with no atom moved.", "The crystal has an inversion, which with time reversal keeps every level twofold, so no band's spins are split.", "Coordinates of k are in the reciprocal axes of the conventional cell.", "The remaining notes are on the crystal's structure and ground state.", "The gap in r²SCAN is typically 20 to 30% too narrow, by our tests."], "structure": {"cell": {"a": 5.248, "b": 7.131, "c": 8.951, "beta": 124.49}, "sites": [["Ge", "2a", 0, 0, 0], ["Te", "4e", 0.3001, 0.1566, 0.7804], ["O", "4e", 0.1867, 0.0877, 0.2384], ["O", "4e", 0.274, 0.7076, 0.588], ["O", "4e", 0.2884, 0.1475, 0.9888]], "relaxed_in": "r²SCAN", "starting_structure": "a measured one from the Crystallography Open Database"}, "values": {"r²SCAN_gap_without_the_coupling_eV": 4.48, "r²SCAN_gap_with_the_coupling_eV": 4.39, "valence_top_at": "near k = (0, 0.32, 0)", "conduction_bottom_at": "zone-boundary point k = (0.5, 0, 0)", "valence_spin_splitting_meV": 0, "valence_spin_splitting_coefficient_α_eV_Å": 0, "conduction_spin_splitting_meV": 0, "conduction_spin_splitting_coefficient_α_eV_Å": 0}, "ground_state": {"method": "r²SCAN", "program": "dft", "energy_above_hull_meV_per_atom": 0, "magnetic_order": "none"}, "notes_on_the_results": {"notes": ["Without the coupling, neither edge is a threefold level that lies clear of the other bands, so no split-off energy is given."]}, "run_times": {"this_property": ["r²SCAN+SOC single point with band energies (18 atoms, 36 k-points, with a search for the band edges): 6.8 min on 16 vCPUs (AMD EPYC)."]}}